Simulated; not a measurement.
{"formula": "ZrSiS", "space_group": "P4/nmm", "property": "the optical frequencies, with the atoms that move in each", "method": {"name": "lattice dynamics at Γ, starting from the crystal as relaxed in HSEsol", "program": "our DFT code", "run_in": "HSEsol", "as_run": ["Our DFT code calculated the vibrations at Γ by perturbation theory in HSEsol, for the relaxed crystal. The force constants come from a coarser k-mesh than usual, on which soft polar vibrations come out too soft."], "in_general": "The harmonic frequencies at the zone centre of the primitive cell are calculated in the ground state's own method and magnetic order, for a metal or an insulator. They leave out the longitudinal shift, anharmonicity and the rest of the zone, so they can't show that a crystal is stable. Against 15 or more crystals' measurements, r²SCAN's and HSE06's highest frequency was typically 2 or 3% off, more if soft. Our DFT code gives the force constants, or VASP the forces on displaced atoms, from which our own scripts take them. The scripts impose the crystal's symmetry and the acoustic sum rule, and find the modes."}, "values": {"lowest_optical_vibration_at_Γ_in_cm⁻¹": 137, "highest_vibration_at_Γ_without_the_longitudinal_shift_in_cm⁻¹": 355}, "structure": {"origin_choice": 2, "cell": {"a": 3.522, "c": 7.975}, "sites": [["Zr", "2c", 0.25, 0.25, 0.2712], ["Si", "2a", 0.75, 0.25, 0], ["S", "2c", 0.25, 0.25, 0.6209]], "relaxed_in": "HSEsol", "starting_structure": "a measured one from the Crystallography Open Database"}, "notes_on_the_results": {"notes": ["Our DFT code calculated the vibrations at Γ by perturbation theory in HSEsol, for the relaxed crystal. The force constants come from a coarser k-mesh than usual, on which soft polar vibrations come out too soft.", "Optical vibrations at Γ in cm⁻¹, each with the element that has the largest share of its kinetic energy: 137 (×2, 84% Zr), 206 (×2, 77% Si), 220 (84% Zr), 286 (79% S), 297 (×2, 62% S), 306 (84% S), 330 (100% Si), 331 (×2, 66% S), 350 (75% Si), 355 (×2, 72% Si).", "Each element's frequency in cm⁻¹, if one of its atoms moved in every primitive cell, all in step, with the other atoms held, as a root mean square over sites and directions: Zr 197, Si 294 and S 281. That leaves out the forces between an atom and its own copies, the nearest 3.5 Å away, so an atom that moved alone could be far faster. The root mean square of all the frequencies at Γ, with the three acoustic ones as zero, is 261 cm⁻¹."]}, "run_times": {"this_calculation": ["Our DFT code, HSEsol DFPT Γ-point phonons with their ground state (6 atoms, 216 k-points): 2.4 min on 32 vCPUs (AMD EPYC)."]}}